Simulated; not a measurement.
{"property": "adsorption energy", "adsorbate": "Ti(OiPr)4", "adsorbate_name": "tetraisopropoxotitanium", "adsorbate_formula": "C12H28O4Ti", "surface": "bare MgO(100)", "series": ["Adsorption of compounds of Ti on bare MgO(100), changing the ligands", "Adsorption of Ti(OiPr)4 on bare oxides, changing the oxide"], "definition": "The energy of the slab with one adsorbate, less those of the relaxed clean slab and the free adsorbate, so that a negative one means binding. It has no zero-point, thermal or spin–orbit term.", "method": "Plane-wave PAW DFT, with a dipole correction and Gaussian smearing of 0.01 eV, extrapolated to none. r²SCAN+rVV10 relaxed the slabs at a cutoff of 570 eV with the Γ point. rev-vdW-DF2, RPBE-D3, HSE06-D3 and ωB97M-V are self-consistent single points on those structures, at 510 eV (570 for ωB97M-V). D3 is the dftd3 library's, with zero damping for RPBE and Becke–Johnson damping for HSE06. The free adsorbate is in a box, at Γ, relaxed from a conformer that the learned potential OrbMol chose. The DFT code's cutoffs are the middle of a smooth edge, and its single points have its search for lower electronic states. The slab's runs have no spin, and that with the adsorbate was tested for a magnetic state.", "slab": "The slab was cut from the bulk crystal, with 3 planes, of which the lowest is held. Its back is bare and relaxed. Its pattern was then repeated in a wider cell. Its cell has 60 Mg and 60 O, and one adsorbate on one side, which is 0.57 per nm².", "search": "The learned potential PET-MAD with D3 and another learned potential proposed poses from 240 starts and 48 further moves. DFT took a few steps in 9 trials, and went on to relax 3. The search was for the whole molecule, and didn't look for its reactions, whose products may lie much lower. Starts were put in contact, so a barrier may lie between the gas and a structure here.", "known_errors": "Against 25 measured energies of small molecules on bare MgO, TiO₂ and ZnO, r²SCAN+rVV10 passed our check. It missed them by 0.12 eV on average (20% of their mean), always binding too strongly, and changes between like cases by 0.08 eV (23%). The other methods' errors in the energies were 9% in rev-vdW-DF2, 17% in RPBE-D3, 24% in HSE06-D3 and 19% in ωB97M-V. None of those adsorbates had Ti, so this case counts as unchecked. In 76 adsorptions of molecules on silicon and, less often, its oxide and nitride, mostly weak ones, the mean differences from our values corrected to CCSD(T) were 8% (0.05 eV) for r²SCAN+rVV10, 10% for rev-vdW-DF2, 12% for ωB97M-V, 15% for RPBE-D3 and 17% for HSE06-D3. In 70 random cases, two searches that were at least as thorough as this one differed by over 0.05 eV in five (by up to 1.2 eV, or about 50%), and in a sixth only one of them found a minimum with the molecule whole. So a lower structure is missed in a few per cent or more. In 25 cases, 1.3 to 2 times the area moved the energy by 0.02 eV on average (1%), and 0.19 at most. In 27 cases on nine crystalline faces, a slab half as thick again moved it by 0.01 eV on average (1%) and 0.08 at most, but on rutile TiO₂(110) the thickness moved it by up to 0.3 eV (12%).", "adsorption_energy_eV": {"r²SCAN+rVV10": -2.56, "rev-vdW-DF2": -1.97, "RPBE-D3": -2.45, "HSE06-D3": -3.03, "ωB97M-V": -2.6}, "agreement": "The 5 functionals agree on the sign. They span 1.06 eV, or 41% of r²SCAN+rVV10's value.", "log10_of_the_desorption_rate_per_s": {"about": "Only an estimate, which takes the binding energy for the barrier. Its prefactor of 1e16 per second is assumed, and could be off by two or three powers of ten. Each 0.1 eV of error in the energy is about another, and r²SCAN+rVV10 mostly binds too strongly, so the true rate is probably higher, and may lie outside the range. A reaction may come first.", "150 °C": {"r²SCAN+rVV10": -14, "range_over_the_functionals": [-20, -7]}, "300 °C": {"r²SCAN+rVV10": -7, "range_over_the_functionals": [-11, -1]}}, "in_r²SCAN+rVV10": {"geometry": {"about": "A bond here is a distance within 0.4 Å of the sum of two covalent radii, or 0.3 Å with H.", "binding": "Its Ti is bonded to 1 O of the surface; 4 of its O are each bonded to 1 Mg of the surface.", "bonds_to_the_surface": {"adsorbate Ti (which had bonds to 4 O) to surface O (which had bonds to 5 Mg)": {"ang": [1.83], "bond_index_ICOBI": [1.03]}, "adsorbate O (which had bonds to 1 C and 1 Ti) to surface Mg (which had bonds to 5 O)": {"ang": [2.19, 2.19, 2.25, 2.25], "bond_index_ICOBI": [0.09, 0.09, 0.1, 0.1]}}, "height_of_its_lowest_Ti_over_the_outermost_Mg_and_O_ang": 2.07, "its_most_changed_bonds_free_and_adsorbed_ang": {"Ti–O": [[1.796, 1.922], [1.806, 1.922], [1.801, 1.914], [1.814, 1.914]], "C–O": [[1.41, 1.424], [1.413, 1.424], [1.412, 1.418], [1.413, 1.418]]}, "largest_move_in_the_slab_but_for_H_ang": {"O": 0.23}, "shortest_distance_to_its_periodic_images_ang": 4.61}, "parts_of_the_energy_eV": {"straining_the_slab": 0.88, "straining_the_adsorbate": 2.61, "between_its_periodic_images_without_the_slab": -0.01, "joining_the_two_in_those_shapes": -6.04}, "rVV10's_term_within_the_whole_eV": -1.02, "bader_charges_e": {"net_on_the_adsorbate's_atoms": -0.5, "at_its_closest_bonds_before_and_after": {"adsorbate Ti (which had bonds to 4 O)": [2.27, 2.27], "surface O (which had bonds to 5 Mg)": [-1.74, -1.45], "adsorbate O (which had bonds to 1 C and 1 Ti)": [-1.16, -1.24], "surface Mg (which had bonds to 5 O)": [1.74, 1.75]}}, "dipole_of_the_free_adsorbate_debye": 1.78, "shift_of_the_vacuum_level_on_adsorption_eV": -0.2, "other_relaxed_structures": [{"binding": "Its Ti is bonded to 1 O of the surface; 3 of its O are each bonded to 1 Mg of the surface.", "closest_bonds": ["adsorbate Ti (which had bonds to 4 O) to surface O (which had bonds to 5 Mg), 1.95 Å", "adsorbate O (which had bonds to 1 C and 1 Ti) to surface Mg (which had bonds to 5 O), 2.06 Å"], "energy_from_the_same_zero_eV": -2.52}], "structure": {"about": "In Å, from the slab's nearest atom, with z along the outward normal.", "cell_ang": [[13.266, 0.0, 0.0], [0.0, 13.266, 0.0], [0.0, 0.0, 28.0]], "adsorbate": ["Ti 0.00 0.00 1.83", "C -3.64 1.98 2.94", "C -2.13 1.82 2.92", "C -1.61 1.63 4.34", "O -1.76 0.72 2.11", "H -4.04 2.03 1.93", "H -4.11 1.13 3.44", "H -3.92 2.89 3.49", "H -1.67 2.72 2.49", "H -2.11 0.79 4.83", "H -0.53 1.45 4.35", "H -1.79 2.53 4.94", "C -0.99 -3.89 3.13", "C -1.65 -2.59 2.68", "C -2.35 -1.89 3.82", "O -0.71 -1.77 2.02", "H -0.52 -4.39 2.28", "H -0.23 -3.69 3.89", "H -1.74 -4.57 3.55", "H -2.43 -2.85 1.94", "H -2.84 -0.99 3.46", "H -3.09 -2.55 4.27", "H -1.63 -1.61 4.60", "C 1.61 -1.64 4.34", "C 2.13 -1.82 2.92", "C 3.64 -1.98 2.94", "O 1.76 -0.71 2.11", "H 1.80 -2.53 4.94", "H 2.11 -0.79 4.82", "H 0.54 -1.45 4.35", "H 1.67 -2.72 2.49", "H 4.11 -1.12 3.43", "H 4.04 -2.03 1.93", "H 3.92 -2.89 3.49", "C 2.35 1.89 3.83", "C 1.65 2.59 2.68", "C 0.99 3.89 3.12", "O 0.71 1.77 2.02", "H 3.09 2.55 4.27", "H 2.84 0.99 3.47", "H 1.63 1.61 4.61", "H 2.43 2.85 1.94", "H 1.74 4.57 3.54", "H 0.52 4.39 2.27", "H 0.23 3.70 3.89"], "nearest_atoms_of_the_slab": ["O 0.00 0.00 0.00", "Mg 0.70 2.12 -0.14", "Mg -0.71 -2.12 -0.14", "Mg -2.13 0.71 -0.11", "Mg 2.13 -0.71 -0.11", "O 4.03 -1.35 -0.26", "O -4.03 1.35 -0.26", "Mg 3.34 3.32 -0.29", "Mg -3.34 -3.32 -0.29", "O 2.68 1.33 -0.25", "Mg 3.32 -3.35 -0.29", "O -2.68 -1.33 -0.25", "Mg -3.33 3.35 -0.29", "O 1.34 4.02 -0.25", "O -1.34 -4.02 -0.25", "O -1.34 2.68 -0.24", "O 1.34 -2.68 -0.24", "Mg -0.68 4.66 -0.29", "Mg 0.68 -4.66 -0.29", "Mg 5.98 -2.00 -0.29", "Mg -5.98 2.00 -0.29", "O 5.31 -3.99 -0.23", "O -5.31 3.99 -0.23", "Mg 2.00 5.97 -0.28", "Mg -2.00 -5.97 -0.28", "O 0.00 6.63 -0.23", "Mg 4.66 0.67 -0.28", "Mg -4.66 -0.67 -0.28"]}}, "orbital_levels_from_the_vacuum_eV": {"about": "A thin slab's edges differ from a thick crystal's, and may be those of either face. An empty level within 1.2 eV of the vacuum is left out.", "r²SCAN+rVV10": {"clean_slab_over_the_whole_zone": {"highest_filled": -5.46, "lowest_empty": -1.36}, "free_adsorbate": {"highest_filled": -6.15, "lowest_empty": -1.46}, "with_the_adsorbate_on_the_mesh": {"highest_filled": -5.27, "lowest_empty": -1.89, "shares_of_those_on_the_adsorbate": [0.0, 0.9]}}, "HSE06": {"clean_slab_over_the_whole_zone": {"highest_filled": -6.11, "lowest_empty": -1.22}, "free_adsorbate": {"highest_filled": -6.95}, "with_the_adsorbate_on_the_mesh": {"highest_filled": -5.96, "lowest_empty": -1.37, "shares_of_those_on_the_adsorbate": [0.0, 0.9]}}}, "runs_below": "They are those on the slab with its adsorbate, and any that ran out of memory. The references' had like inputs, and are left out with their warnings. The first steps were stopped after six on purpose, which the DFT code can call a failure.", "run_times": ["relaxations with a learned potential, and not DFT (165 atoms): 64 s on one shared H100.", "search for poses with the learned potential PET-MAD-S 1.6.0 and D3 (165 atoms): 2,595 s on 16 vCPUs (Intel Xeon).", "r²SCAN+rVV10 first steps from several poses in the DFT code, 3 runs (165 atoms): 521 to 1,042 s each on 8 vCPUs (AMD EPYC, Intel Xeon).", "r²SCAN+rVV10 relaxation, 3 runs (165 atoms): 109 to 184 s each on 8 vCPUs (Intel Xeon).", "run in the DFT code that needed more memory, 3 runs: 419 to 818 s each on 8 vCPUs (AMD EPYC, Intel Xeon).", "r²SCAN+rVV10 single point, 2 runs (165 atoms): 190 to 201 s each on 16 vCPUs (AMD EPYC, Intel Xeon).", "rev-vdW-DF2 and RPBE single points (165 atoms): 285 s on 8 vCPUs (Intel Xeon).", "HSE06 single point (165 atoms): 552 s on 8 vCPUs (AMD EPYC).", "ωB97M-V single point (165 atoms): 1,818 s on 16 vCPUs (Intel Xeon)."]}